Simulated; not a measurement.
{"subject": "Segregation of F as an interstitial to the coincidence interface of Si-terminated NiSi2(111) with Si-terminated 3C-SiC(111)", "series": ["Guests as interstitials at the coincidence interface of Si-terminated NiSi2(111) with Si-terminated 3C-SiC(111), in which the guest changes", "F as an interstitial at the interfaces of NiSi2 (fluorite), in which the other material or the faces that meet changes"], "method": "Plane-wave PAW r²SCAN, at a cutoff of 570 eV, with no spin–orbit coupling, zero-point energy or entropy. The periodic cell has 212 sites and one guest for every 1.13 nm² of the interface, 11.4 Å from its images. Its size is fixed, and its second interface, whose atoms are held, is 12.8 Å away across the NiSi2. The learned potential PET-MAD proposed forms at the interface from 66 starts. r²SCAN relaxed 7 of those forms, mostly the likeliest to be lowest. The perfect crystal, in a cell of 96 sites, was searched likewise. Throughout, the perfect crystal included, the guest is an added atom. It may prefer another sort of site, which isn't compared here. A guest beside a vacancy wasn't tried, and a large one may lie lower there. Nor was it tried on the sites of the SiC or inside that, where it may lie lower. Relaxations ran to 0.015 eV/Å, looser than the program's default, on 4 k-points with a Gaussian smearing of 0.25 eV. Each energy is a single point on 24 k-points, at a smearing of 0.15 eV, with a search for lower electronic states, extrapolated to no smearing. In those the program solves a few k-points and interpolates to the rest, which isn't its default, and the search's trials take a coarser mesh. The other cells' meshes are about as dense. The other methods are such single points on r²SCAN's lowest structures, scaled to their own volume of NiSi2: PBEsol (510 eV, lengths × 1.0007) and RPBE (510 eV, lengths × 1.0174). Neighbours are an element's atoms up to 1.25 times as far as its nearest. A Bader charge is left out where the program warned that the basins are ill-defined. A segregation energy is a form's energy less that of the guest's lowest form in the perfect crystal, so a negative one means that the interface binds it. Whether the guest would dissolve or precipitate isn't tested.", "known_errors": "In our tests on 6 cases at interfaces, twice the area moved the lowest segregation energy by 0.04 eV on average (8% of the mean size, and at most 0.11 eV), and the change in the work of separation by 0.07 eV on average (8% of the mean size, and at most 0.18 eV). Harder searches on other potentials found a form over 0.05 eV lower, in the bulk or at the interface, in none of 20 random cases, and on the faces in 4 of 20. None of those tests had a compound wire or SiO2. An added guest in a conducting compound has many forms. ", "lab_check": "Too few measurements could be compared to pass or fail our segregation energies at interfaces. Against the only one, a loosely measured enthalpy at Al's interface with Al₂O₃, r²SCAN bound the guest too weakly, by 57% of the measured size.", "clean_interface": {"method": "r²SCAN", "surface_cells_of_wire_and_partner": [9, 13], "angle_between_their_shortest_lattice_vectors_deg": 13.9, "wire_strain_percent": 0, "partner_principal_strains_percent": [2.9, 2.9], "wire_thickness_A": 12.8, "partner_thickness_A": 10.1, "wire_atoms_in_a_full_layer": 27, "wire_atoms_added_at_the_interface": 0, "wires_outer_layers": [{"atoms": 27, "spacing_from_the_partners_first_layer_A": 2.88}], "pairs_across_the_interface": {"Ni-C": {"shortest_A": 3.58}, "Ni-Si": {"shortest_A": 2.62, "within_2.82_A": {"pairs_per_nm2": 2.7, "mean_A": 2.62}}, "Si-C": {"shortest_A": 3.05}, "Si-Si": {"shortest_A": 2.33, "within_2.66_A": {"pairs_per_nm2": 8.8, "mean_A": 2.41}}}, "a_layer_of_the_wire": "It has 3 planes, over which its values are means. The outermost plane is 2.20 Å from the partner's first layer.", "work_of_separation_J_m2": 2.63, "work_of_adhesion_against_a_perfect_face_J_m2": 2.63, "work_of_parting_one_layer_within_the_wire_J_m2": 2.3, "found_by": "learned potentials' searches over translations and the number of the wire's formula units, with the lowest forms relaxed in r²SCAN. The orientation and termination were chosen, and the interface was kept sharp."}, "in_the_perfect_crystal": [{"form": "interstitial", "r²SCAN": {"nearest_site_of_the_clean_cell_A": 2.33, "guest_to_neighbours_A": {"Si": [2.35, 2.35, 2.35, 2.35, 2.35, 2.35, 2.35, 2.35], "Ni": [2.75, 2.75, 2.75, 2.75, 2.75, 2.76]}, "guest_Voronoi_volume_A3": 10.1, "largest_move_of_the_host_A": 0.06, "guest_Bader_charge_e": -0.89}}, {"form": "interstitial", "r²SCAN": {"nearest_site_of_the_clean_cell_A": 1.38, "guest_to_neighbours_A": {"Si": [1.78, 1.78], "Ni": [2.04, 2.53]}, "guest_Voronoi_volume_A3": 12.3, "largest_move_of_the_host_A": 0.53, "guest_Bader_charge_e": -1.0, "above_the_lowest_eV": 0.83}}], "at_the_interface": [{"form": "near a site of Si, whose atom it has pushed into a hole, 0.2 Å from the plane", "such_places_per_nm2": 2.65, "r²SCAN": {"site_without_the_guest": {"neighbours": "3 Ni at a mean 2.36 Å, 4 Si at a mean 2.49 Å and 3 C at a mean 3.50 Å", "Voronoi_volume_A3": 14.9}, "guest_off_that_site_A": 1.18, "guest_to_neighbours_A": {"Si": [1.6]}, "guest_Voronoi_volume_A3": 15.4, "largest_move_of_the_host_but_for_the_pushed_atom_A": 0.3, "guest_Bader_charge_e": -0.93, "segregation_energy_eV": -2.23}}, {"form": "interstitial, on the plane", "such_places_per_nm2": 2.65, "r²SCAN": {"nearest_site_of_the_clean_cell_A": 1.32, "guest_to_neighbours_A": {"Si": [1.61]}, "guest_Voronoi_volume_A3": 13.1, "largest_move_of_the_host_A": 0.68, "guest_Bader_charge_e": -0.94, "segregation_energy_eV": -2.21}}, {"form": "near a site of Si, whose atom it has pushed into a hole, on the plane", "such_places_per_nm2": 0.88, "r²SCAN": {"site_without_the_guest": {"neighbours": "3 Ni at a mean 2.31 Å and 4 Si at a mean 2.39 Å", "Voronoi_volume_A3": 13.5}, "guest_off_that_site_A": 1.0, "guest_to_neighbours_A": {"Si": [1.58]}, "guest_Voronoi_volume_A3": 13.3, "largest_move_of_the_host_but_for_the_pushed_atom_A": 0.25, "guest_Bader_charge_e": -0.95, "segregation_energy_eV": -2.14}}, {"form": "interstitial, 0.3 Å from the plane", "such_places_per_nm2": 2.65, "r²SCAN": {"nearest_site_of_the_clean_cell_A": 1.29, "guest_to_neighbours_A": {"Si": [1.67], "Ni": [2.14]}, "guest_Voronoi_volume_A3": 13.7, "largest_move_of_the_host_A": 0.61, "guest_Bader_charge_e": -0.94, "segregation_energy_eV": -1.98}}, {"form": "interstitial, 3.5 Å from the plane", "such_places_per_nm2": 2.65, "r²SCAN": {"nearest_site_of_the_clean_cell_A": 1.24, "guest_to_neighbours_A": {"Si": [1.64], "Ni": [2.08]}, "guest_Voronoi_volume_A3": 14.5, "largest_move_of_the_host_A": 0.68, "segregation_energy_eV": -1.64}}, {"form": "interstitial, 3.2 Å from the plane", "such_places_per_nm2": 2.65, "r²SCAN": {"nearest_site_of_the_clean_cell_A": 1.23, "guest_to_neighbours_A": {"Si": [1.63]}, "guest_Voronoi_volume_A3": 14.6, "largest_move_of_the_host_A": 0.74, "segregation_energy_eV": -1.52}}], "lowest_form": {"segregation_energy_eV": {"r²SCAN": -2.23, "PBEsol": -1.81, "RPBE": -2.22}, "agreement": "The methods agree on the sign. In r²SCAN, PBEsol and RPBE the interface binds the guest. They span 0.42 eV, or 19% of the largest."}, "cohesion": {"method": "The cell is parted between its two materials by 13 Å of vacuum, with a dipole correction, and relaxed. The change in the work of separation is the guest's energy on the faces less that in its lowest form at the interface (Rice and Wang's measure), so a positive one strengthens it and a negative one embrittles it. This is ideal brittle parting, with no plasticity, and it matters only as far as the guest gathers there. r²SCAN relaxed 2 of the potential's forms on the faces. The two materials stay joined at the cell's second interface.", "lab_check": "This sort missed its lab check, of the sign of a guest's effect on adhesion. With the guest in the lowest form that counted on either face, r²SCAN (in some cases r²SCAN+rVV10) had the right sign in 12 of 13 cases where it lowers a measured adhesion, and in 6 of 11 where it raises one (3 of 11 before we found values on oxides' faces unsound, and stopped counting them). With the guest kept on the wire's face those were 9 of 13 and 9 of 11. Most of the measurements are loose, and a bare face can be far more reactive than a real one.", "doubts": ["Some of these results are doubtful; see the notes after them."], "with_the_guest_on_the_face_of_the_wire": {"form": "added, 1.6 Å beyond the outermost plane of the face of NiSi2", "r²SCAN": {"guest_to_neighbours_A": {"Si": [1.6]}, "largest_move_of_the_host_A": 0.09, "guest_Bader_charge_e": -0.88, "change_in_work_function_eV": 0.21, "segregation_energy_eV": -4.19}, "change_in_work_of_separation_eV_per_guest": {"r²SCAN": -1.96, "PBEsol": -1.88, "RPBE": -1.69}, "at_this_coverage": {"r²SCAN": {"J_m2": -0.28, "percent_of_the_clean_work": -10.6}}, "agreement": "The methods agree on the sign. In r²SCAN, PBEsol and RPBE it lowers the work of this parting, which isn't the easiest. They span 0.27 eV, or 14% of the largest."}, "with_the_guest_on_the_face_of_the_other_material": {"form": "added, 1.6 Å beyond the outermost plane of the face of SiC", "r²SCAN": {"guest_to_neighbours_A": {"Si": [1.6]}, "largest_move_of_the_host_A": 0.02, "guest_Bader_charge_e": -0.88, "change_in_work_function_eV": 0.14, "segregation_energy_eV": -5.37}, "change_in_work_of_separation_eV_per_guest": {"r²SCAN": -3.13, "PBEsol": -3.07, "RPBE": -2.86}, "at_this_coverage": {"r²SCAN": {"J_m2": -0.44, "percent_of_the_clean_work": -16.9}}, "agreement": "The methods agree on the sign. In r²SCAN, PBEsol and RPBE it lowers the work of separation of the interface. They span 0.27 eV, or 9% of the largest."}, "notes_on_the_results": {"doubts": ["In r²SCAN, PBEsol and RPBE, on the faces, the cell without the guest is magnetic, and the guest can change its moments.", "The clean NiSi2 parts more easily within itself, so this isn't where the joint would break, and its own atoms may also gain by staying on the other face."]}}, "structure": {"about": "The lowest form at the interface, relaxed in r²SCAN, in Å, from the guest outwards. The interface is normal to z.", "cell": [[11.424, 0.0, 0.0], [-5.712, 9.894, 0.0], [0.0, 0.0, 22.908]], "atoms": "F 0.00 0.00 0.00; Si 0.13 -0.02 1.60; Ni 0.74 1.26 -1.91; C -1.63 0.51 2.01; Si -1.36 0.09 -2.30; Si 0.83 -1.00 -2.34; C 0.66 -1.78 2.02; C 1.46 1.24 2.03; Si 2.73 0.35 -0.95; Ni -1.25 -2.12 -1.77; Si -2.99 -0.80 -0.85; Si 0.55 -3.11 -0.77; Si -2.89 -0.82 1.45; Si -2.12 2.30 1.37; Si -0.59 -3.08 1.39; Si 1.02 3.01 1.39; Ni 2.59 -2.00 -1.28; Si 2.38 -2.31 1.22; Si 3.18 0.67 1.38; Si 0.86 3.42 -0.93; Si -1.06 2.63 -2.29; Ni -3.01 1.46 -1.71; C -2.37 -2.59 2.00; C -0.74 3.50 1.98; Si -1.63 0.48 3.90; C 3.68 -1.10 1.97; Si 0.64 -1.83 3.89; Si 2.64 2.43 -2.47; Si 1.48 1.23 3.92; Si 0.89 1.36 -4.11; Si -2.79 3.48 -0.74; Si -1.13 -1.90 -4.03; Si -3.17 -3.24 -0.91; C -1.13 -1.31 4.45; C -0.30 1.73 4.50; Ni 0.90 -0.87 -4.71; C 1.93 -0.56 4.50; Si -1.10 -4.28 -2.33; Si 2.74 -1.95 -3.75; C -4.69 -0.41 2.00; Si -2.91 1.30 -4.00; Ni 4.55 1.44 -1.85; C -3.88 2.69 1.97; Si -5.01 0.56 -0.91; Ni -1.01 4.85 -1.31; Si 4.53 -0.80 -2.29; C 2.39 4.25 1.96; Si -2.43 -2.60 3.88; Si -0.74 3.50 3.87; C -0.26 -4.89 1.98; C 4.54 1.91 1.96; C 2.79 -4.13 1.84; Si 2.74 -4.13 -2.18; Ni -1.00 2.56 -4.68; Si 3.68 -1.10 3.87; Si 4.65 -2.80 -0.74; Si -5.14 1.34 1.37; Si -1.03 0.29 -5.49; Ni 2.63 4.58 -1.85; C -3.40 0.95 4.45; Si 5.41 -1.71 1.37; C 1.06 -3.61 4.47; C 2.80 2.48 4.50; Ni -2.99 -0.84 -4.98; Si -4.92 2.50 -2.38; Si -3.84 2.72 3.85; Ni 2.76 2.47 -4.82; Si -4.69 -0.37 3.88; Si -1.04 4.72 -3.76; Si 2.76 0.28 -5.55; Si 2.38 4.25 3.87; Si 0.85 -3.06 -5.37; Si -0.26 -4.89 3.87; Si 2.80 -4.13 3.79; Si 4.55 1.94 3.87; Si -4.27 4.47 1.24; Si 4.66 1.41 -4.05; Ni -1.01 -4.19 -4.68; C -2.51 3.99 4.45; C -4.22 -2.14 4.44; C 0.61 4.74 4.48; Si -1.14 -1.30 6.32; C -2.01 -4.38 4.48; Ni 4.59 -0.82 -4.65; Si -0.31 1.73 6.39; Si 4.59 -4.66 1.22; Si 0.88 3.59 -5.55; Si 1.92 -0.57 6.39; C 4.99 0.16 4.48; C 4.12 -2.89 4.45; Ni 2.77 -4.12 -4.54; Si 2.74 4.65 -4.05; Ni -4.80 4.58 -1.36; Ni 6.48 -1.76 -1.59; Si -2.96 -3.06 -5.49; C 0.16 -0.03 6.98; Si -2.93 3.58 -5.37; C 5.93 -3.44 1.96; Si 0.91 -0.84 -7.03; Ni -4.84 2.52 -4.71; Si -3.40 0.95 6.32; Si -4.90 0.29 -5.49; Si 1.06 -3.60 6.37; Si 2.80 2.47 6.39; C -2.92 -0.83 6.79; Si -0.99 2.46 -7.02; C -2.10 2.21 6.96; C -0.70 -3.06 6.96; C 1.03 2.98 6.99; Si -4.83 4.66 -3.77; Si 4.67 -2.99 -5.35; C 3.23 0.69 6.99; C 2.38 -2.34 7.00; Si 5.89 -3.41 3.85; Si -6.92 3.55 -0.93; Si -2.95 -0.83 -7.21; C -5.57 3.23 4.48; Si -4.22 -2.14 6.32; Ni -0.94 0.27 -7.84; Si 6.62 -1.84 -3.90; Si -2.51 3.99 6.37; Si 0.60 4.74 6.38; Si 6.49 -4.01 -2.34; Si -2.01 -4.37 6.38; Si 2.77 2.47 -7.12; Si 4.99 0.15 6.38; Si 4.12 -2.89 6.36; Si -1.07 -4.16 -7.02; Si -7.27 3.72 1.38; Ni 0.84 -3.06 -7.66; Ni 2.80 0.32 -7.89; Si 4.66 -0.79 -7.01; Si 2.77 -4.13 -6.89; Ni 0.90 3.53 -7.89; Si 7.73 -3.83 1.37; C -5.15 1.44 6.98; Si -1.05 -1.97 -8.52; Si 0.11 -0.01 8.88; Si -4.86 2.50 -7.03; Ni -2.91 3.56 -7.66; Si 0.89 1.35 -8.79; Ni -2.99 -3.12 -7.85; C 5.46 -1.64 6.95; Ni 6.54 -4.11 -4.68; Si 2.74 -1.95 -8.40; Si -5.57 3.22 6.38; Si -2.90 1.38 -8.52; Si -2.92 -0.83 8.62; Ni -4.90 0.35 -7.85; C -4.26 4.51 7.00; Si -2.15 2.13 8.86; Si -0.75 -2.98 8.86; Si 1.00 2.96 8.88; Ni 4.66 -2.99 -7.65; Si -6.77 3.56 -5.55; Si 3.25 0.67 8.88; C -1.70 0.36 9.36; Si 2.42 -2.32 8.91; C 4.55 -4.67 6.99; C 0.66 -1.73 9.46; Si -1.03 4.71 -8.40; C 1.50 1.25 9.53; C -2.51 -2.49 9.36; C -0.79 3.35 9.46; Si 4.69 1.40 -8.80; C 3.82 -1.07 9.46; Si 2.75 4.66 -8.80; Si -0.92 0.10 -10.30; Si -5.16 1.39 8.88; C -4.57 -0.36 9.36; Si 6.55 -4.15 -7.01; Si 0.84 -3.15 -10.03; Si 5.55 -1.64 8.86; C -3.93 2.72 9.46; C -0.37 -4.76 9.46; Si 2.82 0.28 -10.23; C 2.37 4.19 9.53; C 4.49 1.97 9.53; C 2.79 -4.13 9.50; Si -4.81 4.64 -8.40; C -7.31 3.74 6.99; Si 0.88 3.53 -10.23; Si -4.31 4.54 8.91; Si 6.55 -1.89 -8.53; Si -2.80 3.59 -10.03; Ni -6.81 3.56 -7.89; Ni -1.11 -2.16 -10.74; Si 4.54 -4.71 8.91; C 7.66 -3.90 6.97; Ni 2.66 -1.97 -10.58; Ni -2.68 1.41 -10.74; Si -3.12 -3.03 -10.30; Ni 0.97 1.26 -11.20; Si -4.73 0.44 -10.30; Si 0.79 -1.22 11.29; Si 4.61 -2.93 -10.03; Si -2.92 -0.83 11.02; Si -0.94 2.75 11.28; Ni -0.99 4.80 -10.58; Si 2.79 2.47 11.07; C 5.93 -3.48 9.46; Si -7.31 3.77 8.88; Si -0.82 -4.34 11.28; Si 4.41 -0.90 11.28; Ni 4.74 1.50 -11.20; Si 7.70 -3.87 8.88; Si -4.44 2.58 11.29; Ni 2.65 4.65 -11.20; Si 2.79 -4.13 11.40; Ni -4.73 4.57 -10.58; Ni 6.44 -1.74 -10.74; Si -6.76 3.59 -10.23; Si 6.31 -3.85 11.29"}, "run_times": ["relaxations with the learned potential PET-MAD, which propose the guest's sites, 4 runs (96 to 212 atoms): 142 to 1,003 s each on 16 vCPUs (AMD EPYC, Intel Xeon).", "r²SCAN relaxation, 18 runs (96 to 213 atoms): 101 to 1,572 s each on 8 vCPUs (AMD EPYC, Intel Xeon).", "r²SCAN single point, with a search for lower electronic states, in the DFT code, 3 runs (96 to 97 atoms): 470 to 655 s each on 8 vCPUs (AMD EPYC).", "PBEsol stresses of the perfect crystal, for its lattice, in the DFT code (3 atoms): 6 s on 16 vCPUs (AMD EPYC).", "PBEsol single point, with a search for lower electronic states, in the DFT code, 2 runs (96 to 97 atoms): 281 to 307 s each on 8 vCPUs (AMD EPYC).", "RPBE stresses of the perfect crystal, for its lattice, in the DFT code (3 atoms): 6 s on 16 vCPUs (AMD EPYC).", "RPBE single point, with a search for lower electronic states, in the DFT code, 2 runs (96 to 97 atoms): 262 to 328 s each on 8 vCPUs (AMD EPYC).", "r²SCAN single point, with a search for lower electronic states, in the DFT code, 7 runs (212 to 213 atoms): 833 to 2,250 s each on 16 vCPUs (AMD EPYC, Intel Xeon, Intel Xeon 6975P-C, Intel Xeon Platinum 8488C).", "PBEsol single point, with a search for lower electronic states, in the DFT code, 2 runs (212 to 213 atoms): 504 to 575 s each on 16 vCPUs (Intel Xeon 6975P-C).", "RPBE single point, with a search for lower electronic states, in the DFT code, 2 runs (212 to 213 atoms): 707 to 1,057 s each on 16 vCPUs (AMD EPYC 9755, Intel Xeon).", "r²SCAN relaxation (212 atoms): 687 s on 16 vCPUs (Intel Xeon).", "r²SCAN relaxation, 6 runs (212 to 213 atoms): 22 to 38 s each on one H100.", "r²SCAN single point, with a search for lower electronic states, in the DFT code, 6 runs (212 to 213 atoms): 56 to 125 s each on one H100.", "PBEsol single point, with a search for lower electronic states, in the DFT code, 3 runs (212 to 213 atoms): 33 to 75 s each on one H100.", "RPBE single point, with a search for lower electronic states, in the DFT code, 3 runs (212 to 213 atoms): 37 to 92 s each on one H100."]}